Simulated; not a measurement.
{"formula": "UO2", "space_group": "Fm-3m", "property": "the gap and the moments in a hybrid functional", "method": {"name": "a hybrid functional, starting from the crystal as relaxed in r²SCAN+U (U = 1 eV on uranium)", "program": "dft", "settings": {"hybrid": "r2SCAN0"}, "run_in": "r²SCAN0", "as_run": ["The DFT code calculated the crystal as relaxed in r²SCAN+U, with no atom moved and in its magnetic order, in r²SCAN0, which has 25% exact exchange at every range, with the rest of exchange and correlation from r²SCAN."], "in_general": "Bands and any moments are made self-consistent in the hybrid from the ground state's magnetic order, with atoms held and without spin–orbit coupling. The less a crystal screens, the more exact exchange it needs. In our tests against 125 nonmagnetic solids' measured gaps, HSE06 was mostly nearer where PBE0 gave under 5 eV, which averaged 0.5 too wide. PBE0 was nearer above. Beyond 6.5 eV both fell short. The DFT code gives the levels and the moments, and our own scripts find the band edges among them."}, "notes": ["The DFT code calculated the crystal as relaxed in r²SCAN+U, with no atom moved and in its magnetic order, in r²SCAN0, which has 25% exact exchange at every range, with the rest of exchange and correlation from r²SCAN."], "values": {"band_gap_by_r²SCAN0_in_eV": 3.79}, "structure": {"cell": {"a": 5.486}, "sites": [["U", "4a", 0, 0, 0], ["O", "8c", 0.25, 0.25, 0.25]], "relaxed_in": "r²SCAN+U (U = 1 eV on uranium)", "starting_structure": "a measured one from the Crystallography Open Database"}, "notes_on_the_results": {"notes": ["Band gap (r²SCAN0): 3.79 eV, direct. That is in the zone of the magnetic cell, which is twice as large as the crystal's primitive cell and folds its bands. r²SCAN+U's own gap is 1.21 eV, and its least direct gap is 1.26 eV.", "Moments in r²SCAN0: U 1.73 (1.70 before) μB, with a net moment of 0.00 μB per formula unit."]}, "run_times": {"this_calculation": ["r²SCAN0 single point with band energies, 2 runs (6 atoms, 100 k-points, bands at 5 k-points, spin-polarised): 1.8 to 4.7 min each on 16 vCPUs.", "PBEsol+U single point, 2 runs (6 atoms, 32 k-points, spin-polarised): 2 to 5 s each on 4 vCPUs (AMD EPYC).", "PBEsol+U search for the lowest filling of the orbitals (6 atoms, 32 k-points, spin-polarised, light settings): 10 s on 4 vCPUs (AMD EPYC).", "Together these used 1.7 vCPU-hours."]}}